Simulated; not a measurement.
{"formula": "Zn4TeSe3", "space_group": "P-43m", "property": "barrier to an ion's migration", "of": {"ion": "Zn", "charge": 2, "mechanism": "interstitial", "path": "the easiest"}, "method": {"name": "HSE06 in a supercell, on paths from nudged elastic bands in the learned potential PET-MAD", "program": "The DFT code, with UPET 0.3.1 and ASE 3.30 for the paths", "known_error": "In our tests on 21 barriers of charged defects in insulators, nearly all of them vacancies, HSE06 missed the measured one by 0.16 eV on average and was too low in 17, where r²SCAN missed by 0.13 eV."}, "notes": ["The barrier is the least energy, above the lowest form of one isolated interstitial, at which the hops that were found join into an endless path. The energy to make the interstitial, its binding to other defects, and zero-point motion are left out.", "The potential's own values and the hops' lengths come from structures that the learned potential PET-MAD relaxed and DFT didn't. The potential was trained on r²SCAN, and has no notion of charge.", "HSE06 samples the supercell's whole zone with one special k-point.", "Within one search, any second potential only recalculates the energies, with no atom moved, and its figures aren't given here.", "Fixed settings of the search for hops, unless a run says otherwise: BFGS relaxes the defect's forms to 0.015 eV/Å or for 150 steps, whichever comes first. A band starts with 5 to 9 images between its ends, and has springs of 1 eV/Å² and the improved tangent. FIRE moves it to 0.3 eV/Å or for 25 steps, and then, with its top image climbing and looser limits for the others, to 0.04 eV/Å or for 80 steps. A band that passes a resting place is split there. A top image that hasn't settled is then moved on its own, by BFGS. A hop is given up if its ends relax to other places, if over 0.12 eV/Å is left on its top image, or if an atom jumps over 2.2 Å between images. In a larger cell BFGS relaxes each form and saddle to 0.01 eV/Å or for 110 steps, with a saddle kept from moving along its band. Any band still running 120 minutes into the search is stopped, and so is any relaxation at 180 minutes.", "Fixed settings of DFT's correction of a hop: it takes up to 10 quasi-Newton steps, which start from the potential's force constants and move no atom over 0.2 Å. They end once the next is predicted to change the energy by under 0.02 eV, or 0.06 after the last that is allowed, and that change is added. A saddle whose first forces reach 0.15 eV/Å (rms) is also tested by a step off it, if any step is left. HSE06 takes its own such steps after the semilocal functional's, from that one's geometry and force constants wherever it has settled the cell.", "The values leave out spin–orbit coupling.", "The remaining notes are on the crystal's structure and ground state.", "The gap in r²SCAN+rVV10 is typically 20 to 30% too narrow, by our tests.", "With spin–orbit coupling a gap in r²SCAN+rVV10 is usually too narrow, so it needn't be nearer the real one than the gap without."], "caution": "Some of these results are doubtful; see the notes after them.", "values": {"barrier_eV": 0.37, "path_crosses_the_crystal": "in all three directions", "hops_calculated_in_DFT": [{"between": "form A and form B", "length_Å": 2.49, "direction": "along ⟨111⟩", "saddle_above_the_lowest_form_eV": 0.37}, {"between": "form B and form B", "atoms_move_by_Å": [2.52, 2.52], "saddle_above_the_lowest_form_eV": 0.51}], "energy_above_the_lowest_form_eV": {"form A": 0.0, "form B": 0.31}, "neighbours_of_the_moving_ion": {"at_the_limiting_saddle": "2 Se at 2.42 Å and 1 Te at 2.60 Å", "nearest_other_atom_there": "Zn at 2.62 Å", "nearest_Se_there_had_they_not_moved": "2.38 Å"}, "by_the_learned_potential_alone": {"barrier_without_size_correction_eV": null, "energies_along_the_limiting_hop_without_size_correction_eV": [0.0, 0.12, 0.33, 0.41, 0.39, 0.28, 0.19], "limiting_hop_bows_by_Å": 0.0}}, "structure": {"cell": {"a": 5.754}, "sites": [["Zn", "4e", 0.2591, 0.2591, 0.2591], ["Te", "1a", 0, 0, 0], ["Se", "3c", 0, 0.5, 0.5]], "relaxed_in": "r²SCAN+rVV10", "starting_structure": "an ordered model of a disordered alloy, made by putting other elements into a structure from the Materials Project or the Crystallography Open Database and relaxing it with the learned potential PET-OMat"}, "ground_state": {"method": "r²SCAN+rVV10", "program": "dft", "energy_above_hull_meV_per_atom": 20, "magnetic_order": "none"}, "notes_on_the_results": {"notes": ["The supercell has 64 atoms and repeats every 11.5 Å, with the crystal's lattice held. The interstitial is made by adding Zn²⁺, against a uniform background charge, so no polaron goes with it. The lattice is r²SCAN+rVV10's, and HSE06's own could give another barrier. Nothing is added to HSE06 for the dispersion forces that the ground state's method has. The potential has no notion of charge, so its own energies may be those of another charge.", "As the potential relaxes it in this supercell, without DFT, the interstitial can rest in several forms. Form A is at (0.25, 0.25, 0.75), with 3 Se at 2.49 Å and 1 Te at 2.61 Å. Form B, which is 0.19 eV higher, is at (0.00, 0.00, 0.50), with 4 Se at 2.89 Å, 2 Te at 2.91 Å and 4 Zn at 2.66 Å. Form C, which is 0.45 eV higher, is at (0.50, 0.50, 0.50), with 6 Se at 2.92 to 2.96 Å and 4 Zn at 2.53 Å.", "The barrier isn't corrected for the strain between the defect and its periodic copies, which is often worth 0.1 eV. The potential's correction, from a cell of 256 atoms (19.9 Å), wasn't applied, since its energies, on structures that it relaxed and DFT didn't, shift there against each other by up to 0.15 eV, which is more than strain would explain, so the cell's size may matter more than usual.", "For comparison, r²SCAN+rVV10 by the DFT code puts the limiting saddle 0.32 eV above the same form of the interstitial, in the same supercell, where HSE06 has 0.37.", "On the interstitial and the saddle as r²SCAN+rVV10 had relaxed them, HSE06 found forces of 0.01 and 0.03 eV/Å (rms), so small that the gain from relaxing was only estimated.", "The potential's own barrier has no value, since the interstitial's forms shift against each other by 0.15 eV between supercells of 64 and 256 atoms. Taken as they stand, its energies give 0.41 eV in this supercell.", "The search follows a limited number of forms and hops, and can miss a lower path. Of 4 candidate hops, 3 were followed to a saddle."]}, "run_times": {"this_property": ["HSE06 single point, 5 runs: from 9 s (8 atoms, 32 k-points) to 1.8 min (65 atoms, 1 k-point, charged cell) on 16 vCPUs (AMD EPYC), summing to 6.5 min.", "The learned potential PET-MAD, relaxations and nudged elastic bands for an interstitial's hops (65 atoms, at least 3 paths, minima and saddles relaxed again with 257 atoms): 2.1 min on 16 vCPUs (Intel Xeon).", "The learned potential PET-MAD, finite-difference Hessian to precondition DFT's steps, 4 runs (65 atoms): 37 to 49 s each on 4 vCPUs (AMD EPYC), summing to 3.0 min.", "r²SCAN+rVV10 single point, 9 runs (65 atoms, 1 k-point, charged cell): 26 to 36 s each on 4 vCPUs (AMD EPYC), summing to 4.6 min.", "Together these used 2.8 vCPU-hours."]}}